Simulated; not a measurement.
{"formula": "Ta2NiSe5", "space_group": "Cmcm", "property": "Seebeck coefficient against doping and temperature", "of": {"carriers": "electrons"}, "method": {"name": "Boltzmann equation at a constant relaxation time, on r²SCAN's bands with spin–orbit coupling and without rVV10", "program": "The DFT code and BoltzTraP2 26.3.1", "known_error": "In our tests on six undoped semimetals at 300 K, it had the wrong sign in four, and missed the measured coefficients by 9 to 177 μV/K. In later tests with the DFT code on ScAs and WSi₂, whose bands overlap by over 1 eV, it had the right signs, and missed their small coefficients by up to 7 μV/K. In our tests on 18 doped crystals with gaps under 1 eV in r²SCAN, it missed 76 measured coefficients by 24 μV/K in the median, and nine in ten by under 100. Our checks add no k-points between the lines that a note describes, so a value can occasionally be off by several times what they show, above all where many bands cross near an edge, as in a supercell. The valence and conduction bands come so close near the Fermi level that the interpolation may not follow them, which our checks wouldn't show. That can put the mean conductivities about 10% off, the first set's mean coefficients about 10% or 10 μV/K, whichever is more, and the other values perhaps further."}, "notes": ["Each mass is that of one parabolic band with as many electrons and the same conductivity or Seebeck coefficient. Those are of the electrons alone, and count the undoped crystal's own among them.", "While one sign of carrier conducts, the coefficient depends on how the relaxation time changes with energy, and not on its length. The second set of values has scattering in proportion to the density of states, which in doped crystals missed measurements by more, nearly always falling short, and sometimes had the wrong sign. Among undoped semimetals it had the measured sign in CoSi, NbP, NbAs, TaAs and ScAs, but on r²SCAN's bands not in Fe₂VAl.", "Doping only moves the Fermi level in the static crystal's bands, which is crude at 10²¹ per cm³. Phonon drag and polarons are left out, and whether the crystal can be so doped or so heated isn't calculated."], "caution": "Some of these results are doubtful; see the notes after them.", "structure": {"cell": {"a": 3.497, "b": 12.941, "c": 15.649}, "sites": [["Ni", "4c", 0, 0.2035, 0.25], ["Ta", "8f", 0, 0.2777, 0.611], ["Se", "4c", 0, 0.8265, 0.25], ["Se", "8f", 0, 0.0834, 0.1393], ["Se", "8f", 0, 0.3532, 0.0487]], "relaxed_in": "r²SCAN+rVV10", "starting_structure": "a calculated one from the Materials Project"}, "values": {"net_doping_per_cm3": [1e+18, 1e+19, 1e+20, 1e+21], "seebeck_coefficient_microvolt_per_K": {"300 K": [-2, -4, -20, -42], "600 K": [-16, -17, -27, -61], "900 K": [-27, -28, -34, -67]}, "seebeck_coefficient_with_scattering_by_density_of_states_microvolt_per_K": {"300 K": [8, 6, -12, -52], "600 K": [13, 12, -1, -64], "900 K": [-1, -1, -8, -56]}, "seebeck_coefficient_by_axis_microvolt_per_K": {"a": {"300 K": [-6, -8, -25, -45], "600 K": [-24, -25, -35, -66], "900 K": [-38, -39, -45, -73]}, "b": {"300 K": [-38, -38, -34, 5], "600 K": [-51, -51, -47, -1], "900 K": [-27, -27, -28, -17]}, "c": {"300 K": [43, 42, 34, 24], "600 K": [78, 78, 75, 52], "900 K": [95, 96, 96, 78]}}, "conductivity_over_relaxation_time_1e18_per_ohm_m_s": {"300 K": [19, 19, 20, 44], "600 K": [27, 27, 28, 44], "900 K": [34, 34, 34, 47]}, "conductivity_over_relaxation_time_by_axis_1e18_per_ohm_m_s": {"a": {"300 K": [51, 51, 52, 130], "600 K": [74, 74, 75, 120], "900 K": [92, 92, 94, 130]}, "b": {"300 K": [1.8, 1.8, 1.9, 2.5], "600 K": [1.7, 1.7, 1.8, 2.2], "900 K": [1.7, 1.7, 1.7, 2.0]}, "c": {"300 K": [5.4, 5.4, 5.1, 4.4], "600 K": [6.9, 6.9, 6.5, 4.3], "900 K": [8.1, 8.1, 7.7, 4.9]}}, "undoped_seebeck_coefficient_microvolt_per_K": {"300 K": -2, "600 K": -16, "900 K": -27}, "undoped_seebeck_coefficient_with_scattering_by_density_of_states_microvolt_per_K": {"300 K": 8, "600 K": 14, "900 K": 0}, "undoped_seebeck_coefficient_by_axis_microvolt_per_K": {"a": {"300 K": -6, "600 K": -24, "900 K": -38}, "b": {"300 K": -38, "600 K": -51, "900 K": -27}, "c": {"300 K": 43, "600 K": 78, "900 K": 95}}, "undoped_conductivity_over_relaxation_time_1e18_per_ohm_m_s": {"300 K": 19, "600 K": 27, "900 K": 34}, "undoped_conductivity_over_relaxation_time_by_axis_1e18_per_ohm_m_s": {"a": {"300 K": 51, "600 K": 74, "900 K": 92}, "b": {"300 K": 1.8, "600 K": 1.7, "900 K": 1.7}, "c": {"300 K": 5.4, "600 K": 6.9, "900 K": 8.1}}, "undoped_carriers_of_each_sign_per_cm3": {"300 K": 1.7e+20, "600 K": 3e+20, "900 K": 4.3e+20}, "fermi_level_above_the_conduction_band_bottom_eV": {"300 K": [0.03, 0.03, 0.05, 0.15], "600 K": [0.03, 0.03, 0.04, 0.15], "900 K": [0.03, 0.03, 0.04, 0.15]}, "conductivity_mass_in_electron_masses": {"300 K": [0.54, 0.55, 0.55, 0.64], "600 K": [0.62, 0.62, 0.62, 0.71], "900 K": [0.69, 0.69, 0.69, 0.76]}, "seebeck_mass_in_electron_masses": {"300 K": [2.1, 2.1, 2.1, 1.5], "600 K": [1.8, 1.8, 1.8, 1.5], "900 K": [1.6, 1.6, 1.6, 1.4]}, "highest_power_factor_over_relaxation_time_1e10_W_per_m_K2_s": {"300 K": 12, "600 K": 16, "900 K": 21}, "doping_at_that_power_factor_per_cm3": {"300 K": 7e+20, "600 K": 1e+21, "900 K": 1e+21}, "seebeck_coefficient_at_that_power_factor_microvolt_per_K": {"300 K": -61, "600 K": -61, "900 K": -67}, "overlap_of_these_bands_eV": 0.08}, "ground_state": {"method": "r²SCAN+rVV10", "program": "dft", "energy_above_hull_meV_per_atom": 0, "magnetic_order": "none"}, "notes_on_the_results": {"notes": ["The undoped crystal's own electrons and holes change the coefficient by 10 μV/K or more up to 10²⁰ per cm³ at 300 K, up to 10²¹ at 600 K and up to 10²¹ at 900 K, and the second set's often at heavier doping and lower temperature too. Those values hang on the overlap, and on giving electrons and holes the same relaxation time. r²SCAN can close a real gap.", "The bands have an overlap of 0.08 eV, against an overlap of 0.11 eV without spin–orbit coupling. A narrow gap or an overlap can change much with the method, and these results with it.", "The sums count the calculated bands' states within 1.2 eV of the band edges, with BoltzTraP2's limit on the Fermi function's argument (fd._FD_XMAX) set to 60. For the second set, our script finds the mean squared velocity at each energy in bins of 0.005 meV, on up to eight randomly shifted k-meshes.", "BoltzTraP2 interpolated the bands from 602 k-points that symmetry leaves distinct, and misses further points near the edges by about 2 meV. The crystal's lattice planes lie up to 15.6 Å apart, so each k-point near a band edge was put on a line of 12 across the zone, at right angles to those planes. As a check, the sums were repeated with lines of half as many, and with a Fourier series that is smoother from one line to the next, and on a coarser mesh of the interpolated bands, each time with other random shifts. That changes the given tables of Seebeck coefficients and conductivities by 3% or less, with a coefficient's size taken as at least 86 μV/K and at most 500.", "If the real crystal has a gap, even HSE06 may leave it too narrow or closed, since the structure was relaxed without one, which can move the bonds that set it.", "The undoped values hang on the overlap, and the coefficient above all on the assumption that electrons and holes have the same relaxation time. At 300 and 600 K the two sets disagree even in its sign, so the bands alone don't settle it.", "The values without an axis are for grains of all orientations side by side. It can conduct under 5% as well along b and along c as it does at best, so the coefficient there is of little use, and a few carriers of the other sign can set it.", "The highest power factor is sought among the dopings of 10¹⁷ to 10²¹ per cm³ that give the coefficient the carriers' own sign, and leave the Fermi level within 0.5 eV of the overlap. At 600 and 900 K it is still rising at one of those limits. At 300, 600 and 900 K its coefficient is under 100 μV/K in size, so the carriers' own conduction of heat would leave a poor thermoelectric.", "The remaining notes are on the crystal's structure and ground state.", "The ground state's bands, in r²SCAN+rVV10, touch or overlap only slightly, and that functional can close a real gap."]}, "run_times": {"this_property": ["r²SCAN single point (16 atoms, 40 k-points): 13 s on 4 vCPUs (AMD EPYC).", "r²SCAN single point (16 atoms, 324 k-points): 18 s on 16 vCPUs (AMD EPYC).", "r²SCAN single point with band energies, 4 runs (16 atoms, 160 k-points): from 12 s (bands at 42 k-points) to 46 s (bands at 430 k-points) on 16 vCPUs (AMD EPYC), summing to 1.7 min.", "r²SCAN+SOC single point with band energies, 5 runs (16 atoms, 160 k-points): from 76 s (bands at 48 k-points) to 2.6 min (bands at 124 k-points) on 16 vCPUs, summing to 8.8 min.", "r²SCAN+SOC single point with band energies, 2 runs (16 atoms, 160 k-points): 2.1 min (bands at 97 k-points) and 16 min (bands at 98 k-points) on 16 vCPUs (Intel Xeon).", "BoltzTraP2, band interpolation and Boltzmann transport, 4 runs (16 atoms, 14 bands): from 39 s to 63 s (both of those: 602 irreducible k-points) on 4 vCPUs (Intel Xeon), summing to 3.7 min.", "Together these used 8.1 vCPU-hours."]}}